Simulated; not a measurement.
{"formula": "Li4Cu2GaGe", "space_group": "P-4m2", "property": "orbital make-up of the electronic states", "method": {"name": "r²SCAN, with Löwdin's projections of the states", "program": "our DFT code", "known_error": "In our tests on 61 crystals, our DFT code and VASP agreed within 0.05 eV on a centre and 1 point on a share nine times in ten, but another choice of orbitals often changes a share by 10 to 60% of itself, and typically moves a centre by 0.1 eV, or by 0.3 for an early metal's d and 0.7 for a metal's p."}, "notes": ["Our DFT code projects the states on free atoms' orbitals, made orthogonal by Löwdin's method, and our own script averages over energy, so counts and shares are approximate.", "A shell's centre is the mean energy of the middle 80% of its filled states, over all its element's atoms, and its marks are the means around their 10% and 90% points. Its count includes its share of the bonds, so a formally empty shell has one too.", "Energies are from the Fermi level, and states are counted down to −12 eV, or −17 for Ga 4s, Ga 4p, Ge 4s and Ge 4p. A shell may have gaps between its marks, so its centre is a mean and needn't be a level. Weight in a distant band can pull a mark far out, and the centre too.", "Densities of states are of both spins, and are converged to about 5%, except beside narrow peaks and in dips. Those at the Fermi level are averaged over about 0.1 eV, so beside a steep edge they take in its tail.", "The rest of the states lies in shells that aren't named, such as most elements' outer s, or in no orbital, as between the atoms. Most metals' empty p shells aren't projected on, so their neighbours' counts and shares take in part of that weight."], "structure": {"cell": {"a": 4.185, "c": 5.956}, "sites": [["Li", "1a", 0, 0, 0], ["Li", "1c", 0.5, 0.5, 0.5], ["Li", "2g", 0, 0.5, 0.2537], ["Cu", "2g", 0, 0.5, 0.7453], ["Ga", "1b", 0.5, 0.5, 0], ["Ge", "1d", 0, 0, 0.5]], "relaxed_in": "r²SCAN", "starting_structure": "a calculated one from the Open Quantum Materials Database"}, "values": {"filled_shells": {"Cu 3d": {"electrons_per_atom": 9.7, "centre_eV": -3.07, "lower_mark_eV": -3.7, "upper_mark_eV": -2.3}, "Ga 4s": {"electrons_per_atom": 1.4, "centre_eV": -6.45, "lower_mark_eV": -7.5, "upper_mark_eV": -2.2}, "Ga 4p": {"electrons_per_atom": 3.0, "centre_eV": -2.16, "lower_mark_eV": -4.4, "upper_mark_eV": -0.4}, "Ge 4s": {"electrons_per_atom": 1.6, "centre_eV": -8.61, "lower_mark_eV": -9.6, "upper_mark_eV": -3.5}, "Ge 4p": {"electrons_per_atom": 3.8, "centre_eV": -2.59, "lower_mark_eV": -4.5, "upper_mark_eV": -0.5}}, "states_at_the_fermi_level_per_eV_per_atom": 0.26, "mean_states_per_eV_per_atom_in_ranges_from_the_fermi_level": {"−1.5 to 0 eV": 0.35, "−0.3 to 0 eV": 0.29, "0 to 0.3 eV": 0.25, "0 to 1.5 eV": 0.2}, "shares_at_the_fermi_level_percent": {"Ga 4p": 35, "Ge 4p": 32, "Cu 3d": 12, "Ga 4s": 2, "Ge 4s": 1, "the rest": 18}, "states_at_the_fermi_level_per_eV_per_atom_of_its_element": {"Cu 3d": 0.13, "Ga 4s": 0.046, "Ga 4p": 0.73, "Ge 4s": 0.03, "Ge 4p": 0.67}}, "ground_state": {"method": "r²SCAN", "program": "our DFT code", "energy_above_hull_meV_per_atom": 6, "magnetic_order": "none"}, "notes_on_the_results": {"notes": ["Within 1.5 eV of the Fermi level the density of states, per eV and atom and averaged over about 0.1 eV, is highest (0.42) at −1.40 eV. Within 1.5 eV of the Fermi level it is lowest (0.14) at the upper end of that range."]}, "run_times": {"this_property": ["Our DFT code, r²SCAN single point with density of states (8 atoms, 486 k-points, 2,816-point k-mesh for the density of states): 16 s on 16 vCPUs (Intel Xeon)."]}}